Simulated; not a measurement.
{"formula": "BaSr8", "space_group": "I4/mmm", "property": "magnetic ground state among collinear orders", "method": {"name": "r²SCAN", "program": "dft", "known_error": "On metals with no moment on V to Ni or in an f shell in our tests, it told rightly whether a magnet has a net moment or is an antiferromagnet in 4 of 7, gave moments to 7 of 18 that have no magnetic order, and made weak magnets' moments several times too large. Its competing phases and elements may have used one too. Put on one zero, their energies agreed within 0.13 meV per atom in nine of ten, but about one magnetic run in fifty ended in another state."}, "notes": ["The moments are spins alone, and a site's is that within a sphere whose radius is about 0.4 of its atom's shortest bond.", "A label such as Sr1 counts that element's sites, in the structure's order.", "The polarisation is averaged over about 0.1 eV."], "caution": "Some of these results are doubtful; see the notes after them.", "values": {"magnetic_order": "ferromagnetic", "kind_of_order_is_decided_in_this_method": false, "net_moment_μB_per_formula_unit": 1.63, "magnetisation_T": 0.036, "site_moments_μB": {"Ba": 0.05, "Sr1": 0.05, "Sr2": 0.06}, "spin_polarisation_at_fermi_level_percent": 2, "list_of_orders": [{"order": "parallel spins", "energy_meV_per_magnetic_atom": 0}, {"order": "no moments", "energy_meV_per_magnetic_atom": 7.9}]}, "structure": {"cell": {"a": 13.068, "c": 6.161}, "sites": [["Ba", "2a", 0, 0, 0], ["Sr", "8h", 0.3312, 0.3312, 0], ["Sr", "8i", 0.3354, 0, 0]], "relaxed_in": "r²SCAN", "starting_structure": "a calculated one from the Alexandria database"}, "ground_state": {"method": "r²SCAN", "program": "dft", "energy_above_hull_meV_per_atom": 12}, "notes_on_the_results": {"notes": ["By their coarse meshes of k-points, the list's energies can be several meV off.", "The magnetic order is undecided, since a rougher run with opposed spins, which are slight within the atomic spheres, ended near or below parallel spins and wasn't followed up. The values are for the lowest of the other states. DFT often gives a metal weak moments that the real one lacks, so this one's may not be real.", "No state is clearly lower than this one, of those found from eight collinear starts. The list's distances and energies, per Ba or Sr atom, are from rougher runs with fewer k-points, on the structure relaxed from parallel spins. With the two compared states relaxed and with the full k-points, the best other state lies 5.4 meV per Ba or Sr atom higher. Most of the moment lies outside the spheres of the atoms that count as magnetic, so these energies aren't couplings between those atoms' spins. One rougher run, whose opposed spins are slight within the atomic spheres, ended 2.1 meV per Ba or Sr atom above parallel spins, and isn't counted among the other states. So parallel spins may lead by less or not at all."]}}